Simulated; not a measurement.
{"film": "amorphous Ga–Zn oxide (Ga:Zn = 1:2)", "defect": "an oxygen vacancy", "series": "Oxygen vacancies in amorphous Ga–Zn oxide (Ga:Zn = 1:2), from site to site", "method": "Plane-wave PAW DFT in our DFT code, at the one k-point (¼, ¼, ¼) and at the film's own fixed lattice. r²SCAN found the structures, with the middle of a smooth cutoff at 330 eV in the searches and then at 540 eV. HSE06, DD-PBE0 and HISS are single points at those structures, at 510 eV. DD-PBE0 has 1/ε∞ = 0.302 of exact exchange, by the film's calculated ε∞, and HISS is a double range-separated hybrid. An even number of electrons was relaxed without spin, and then tested for a lower magnetic state in r²SCAN, but in the hybrids only at saddles with a narrow gap. \"HSE06, relaxed\" is no single point, but has each structure converged again in HSE06. At each charge DFT relaxed starting structures about the site, and for a full shell that stayed there a learned potential proposed more. The lowest form at the site was taken, which needn't be the lowest in the cell. Where hops were searched, it then settled, step by step, into any lower minimum that it reaches with its electrons kept, either over less than 0.2 eV or, if that minimum is no hop away, by a way no higher than its lowest hop. Values are for the settled form unless they say otherwise. A vacancy lies at that O site of the perfect film which is left over when all O are matched to those by the least movement, so it can move while trapped electrons stay on some of the same metals. An ionised one often settles at another site, and its main level then includes that move. Annealing, which wasn't done, would let an ionised one find lower sites and the glass close up further about it, and so raise its levels. A formation energy has the Fermi level at the conduction edge, counts O from ½O₂ and H from ½H₂ at rest, and has Kumagai and Oba's correction for a charge's images. A level (q/q′) is the Fermi level at which those charges tie. Levels are counted from the same method's conduction edge in the perfect cell, with its atoms at rest, so a negative one is in the gap and a positive one in the band. That edge is at Γ, from a 2×2×2 mesh. Electrons that spread over more than a quarter of the atoms are the band's, and give no value. Atoms' shares and charges, lengths and harmonic wavenumbers are r²SCAN's. A free energy adds the ideal gas and three modes for each atom that comes or goes, and no other change in the film's vibrations or edges. To see whether the glass itself had relaxed, each full shell's form was undone, with any missing O put back in the best of up to 25 holes. A form one hop away wasn't, and may include such a gain. It's the end of one of the lowest few hops, and others may end lower. In, Ga and Zn count as bonded to O within 2.65, 2.35 and 2.5 Å, and to H within 2.45, 2.2 and 2.25. A bond to O is broken or made if it passes that by 0.15 Å on both sides. Coordinates are in Å from the O, the vacant site, the H or the middle of two H.", "film's_making": "The film is modelled by 7 cubic, periodic and stoichiometric cells of 156 atoms, with no surface and no hydrogen of their own. A learned potential cooled each from a melt, at 30 K/ps from 1,900 to 700 K, at no pressure. Most compositions were cooled more slowly, but those like this one then tend to crystallise. 1 more of this film's cells was dropped for beginning to crystallise. r²SCAN relaxed the cells to zero pressure, though a cube keeps a shear stress of about 1 GPa, and aged them: it put a vacancy (neutral, and +2) or a proton at each O, or a hydride beside each metal atom, relaxed, undid that and relaxed again, and kept any form that was over 0.04 eV lower with no O–O or metal–metal bond. A wider search can still find lower ones. A sputtered or ALD film isn't made so, and its structure may differ.", "known_errors": "At 34 sites r²SCAN's search was repeated with twice the effort and another seed. Of their 60 forms, 49 kept their energy within 0.05 eV. Seven came out lower, by up to 0.4 eV (about 30% of r²SCAN's gap), and four higher, by up to 0.75. Forms in five compositions were relaxed again in cells eight times as large, in r²SCAN at the lower cutoff and with no new search. Some bare vacancies then gave their electrons to the band, and fell by 0.4 to 1.5 eV (30% of r²SCAN's gap or more), so the small cell can hold forms that a film wouldn't. They were all three neutral ones whose filled level lay within 0.3 eV of the conduction edge, three of 13 from there to 0.7, and seven of nine at +1 within 0.6, but none of 13 deeper forms. With electrons kept at the defect, 39 levels moved by 0.05 eV (root mean square; 4% of that gap), and 81 formation energies by 0.06, but 20 others, in which more than five atoms move over 0.5 Å, by 0.18 (15%). At the same structures, 16 r²SCAN levels differed in VASP by 0.04 eV, and 40 formation energies by 0.07 (root mean squares; 3 and 5% of the gap). From each method's conduction edge, 29 levels lay on average 0.57 eV higher in r²SCAN than in the RPA with G₀W₀'s edge, and 0.40 higher in HSE06 (19 and 14% of G₀W₀'s gap). DD-PBE0's and HISS's differed from the RPA's by 2 and 5% of it (root mean squares), though their gaps are 17% wider. Where the ionised vacancy barely stays at its site, how far it settles depends on the search. ", "lab_check": "We found no measured thermodynamic level or formation energy of this defect in an amorphous film, so those and their trends with composition are unchecked. In crystalline ZnO, each method makes the vacancy deep, with no stable +1 charge, as is observed. Its filled level's depth there was 32% (1.0 eV) less than its absorption peak's energy in HSE06, which misses our bar of 0.8 eV, and 9 to 11% less in DD-PBE0 and HISS. With no bar set, 53 neutral vacancies' filled levels in amorphous InGaZnO₄ were compared with the mean optical depths of states in two sorts of transistor, which were put down to vacancies only by comparison with DFT. On average HSE06's were 17 and 31% too shallow, DD-PBE0's 36 and 13% too deep, and HISS's within 15%. HSE06's gap of amorphous InGaZnO₄ is 21% under measured ones, and DD-PBE0's and HISS's are 8 to 9% over.", "cell": {"atoms": "Ga24 Zn48 O84", "side_Å": 12.54, "film's_density_g/cm³": 5.14}, "site": "cell 6, site 73 (GaZn2), an O that was chosen at random, apart from its cell's others", "that_O_in_the_perfect_film": {"its_metals_(and_how_many_O_each_has)": "Ga at 1.82 Å (4 O), Zn at 1.92 Å (4 O), Zn at 1.99 Å (4 O)", "Bader_charge_e": -1.32, "electron's_potential_energy_over_the_mean_at_O_eV": 0.64, "atoms_within_3.5_Å_xyz": "O 0.00 0.00 0.00; Ga -1.28 -0.64 1.12; Zn 1.86 0.16 -0.45; Zn -0.51 1.22 -1.49; O 1.38 1.60 -1.77; O -2.76 -0.99 0.09; O -1.80 0.82 2.18; O -0.89 -2.00 2.24; O -1.43 2.77 -0.65; O -1.47 0.27 -2.87; Zn -2.56 -0.87 -1.79; Zn -0.06 1.43 3.07; Zn -1.92 2.50 1.26; O 3.08 1.06 1.01"}, "cell's_gap_eV": {"r²SCAN": 1.54, "HSE06": 2.76, "DD-PBE0": 3.98, "HISS": 3.66, "HSE06, relaxed": 2.77}, "calculated_static_permittivity_in_the_correction": 10.6, "charges": [{"charge": "+2", "starting_structures": "26, of which 2 went to another place or bonding", "film's_change": {"furthest_move": "Zn by 1.65 Å", "move_over_0.5_Å": "1 Zn, 1 Ga and 1 O", "bonds_broken": "1 Zn–O", "bonds_made": "2 Zn–O"}, "atoms_within_3.5_Å_xyz": "Zn -0.52 1.59 -1.74; Ga -1.77 -0.78 1.50; O 1.29 1.26 -2.07; O -1.77 0.87 2.19; O -2.82 -0.98 0.09; Zn 2.21 -0.41 -1.97; O -1.38 0.26 -2.82; O -1.44 2.80 -0.64; O -0.91 -2.07 2.30; Zn -2.56 -0.85 -1.81; Zn -1.95 2.56 1.26", "formation_energy_eV": {"r²SCAN": 4.67, "HSE06": 5.14, "DD-PBE0": 6.2, "HISS": 6.14, "HSE06, relaxed": 5.16}, "of_which_the_images'_correction_in_r²SCAN_eV": 0.55, "a_lower_form_one_hop_away": {"hop": "the vacancy moves", "barrier_in_r²SCAN_eV": 0.77, "formation_energy_eV": {"r²SCAN": 3.31, "HSE06": 3.69, "DD-PBE0": 4.75, "HISS": 4.69, "HSE06, relaxed": 3.72}}}, {"charge": "+1", "starting_structures": "3, of which 1 gave electrons to the conduction band", "trapped_electrons": {"of_the_highest_filled_level": "Ga with 3 O has 33% (and gains 0.53 e), Zn with 3 O has 9% (and gains 0.11 e), Zn with 3 O has 7% (and gains 0.08 e)", "closest_of_those_metals": "Zn–Zn at 3.10 Å, against 2.80 in the perfect film"}, "film's_change": {"furthest_move": "Zn by 0.32 Å"}, "trapped_electrons'_Kohn–Sham_level_eV": {"r²SCAN": -0.89, "HSE06": -1.5, "DD-PBE0": -2.55, "HISS": -2.02, "HSE06, relaxed": -1.55}, "formation_energy_eV": {"r²SCAN": 4.7, "HSE06": 4.9, "DD-PBE0": 5.5, "HISS": 5.64, "HSE06, relaxed": 4.91}, "of_which_the_images'_correction_in_r²SCAN_eV": 0.16}, {"charge": "0", "starting_structures": "26", "trapped_electrons": "weren't traced to particular atoms", "film's_change": {"furthest_move": "Zn by 1.01 Å", "move_over_0.5_Å": "2 Zn and 2 O", "bonds_broken": "2 Zn–O", "bonds_made": "3 Zn–O"}, "atoms_within_3.5_Å_xyz": "Zn 1.47 -0.44 0.28; Zn -0.32 0.88 -1.28; Ga -1.12 -0.56 1.03; O -2.63 -1.00 0.06; O -1.70 0.84 2.14; O 1.08 2.05 -1.83; O -1.44 2.52 -0.65; O -1.28 0.09 -2.76; O -1.00 -1.98 2.18; O 2.83 1.08 1.05; O 2.14 -1.64 1.91; Zn -2.66 -0.86 -1.83; Zn -1.62 2.64 1.29; O 3.10 -1.28 -0.52; Zn 0.00 1.39 3.19", "trapped_electrons'_Kohn–Sham_level_eV": {"HSE06": -2.43, "DD-PBE0": -3.52, "HISS": -3.07, "HSE06, relaxed": -2.36}, "formation_energy_eV": {"r²SCAN": 3.94, "HSE06": 3.8, "DD-PBE0": 3.9, "HISS": 4.2, "HSE06, relaxed": 3.79}}], "level_(+2/0)_from_the_conduction_edge_eV": {"r²SCAN": -0.37, "HSE06": -0.67, "DD-PBE0": -1.15, "HISS": -0.97, "HSE06, relaxed": -0.69}, "that_level_with_the_lower_forms_one_hop_away_eV": {"r²SCAN": 0.32, "HSE06": 0.05, "DD-PBE0": -0.42, "HISS": -0.25, "HSE06, relaxed": 0.03}, "stable_charge_at_the_conduction_edge,_before_any_hop": {"r²SCAN": "0", "HSE06": "0", "DD-PBE0": "0", "HISS": "0", "HSE06, relaxed": "0"}, "those_methods_agree_on_it": true, "levels_with_every_charge_at_the_chosen_site_eV": {"(+2/+1)": {"r²SCAN": 0.03, "HSE06": -0.23, "DD-PBE0": -0.7, "HISS": -0.5, "HSE06, relaxed": -0.25}, "(+1/0)": {"r²SCAN": -0.77, "HSE06": -1.1, "DD-PBE0": -1.59, "HISS": -1.44, "HSE06, relaxed": -1.12}}, "correlation_energy_U_there,_the_second_electron's_level_less_the_first's_eV": {"r²SCAN": -0.8, "HSE06": -0.87, "DD-PBE0": -0.89, "HISS": -0.94, "HSE06, relaxed": -0.87}, "notes": ["In r²SCAN, HSE06 and relaxed HSE06, the other charge is the stable one after that hop."], "note_on_the_runs": "A run of rough relaxations has up to four, with the time of all and the steps of the longest.", "run_times": ["rough r²SCAN relaxations of a search, in our DFT code, 27 runs (155 to 156 atoms): 62 to 1,001 s each on 4 vCPUs (AMD EPYC, Intel Xeon).", "relaxations with a learned potential, and not DFT, 2 runs (155 atoms): 4 to 6 s each on one shared H100.", "r²SCAN relaxation and single point, in our DFT code, 4 runs (155 to 156 atoms): 158 to 482 s each on 8 vCPUs (AMD EPYC, Intel Xeon).", "single points in HSE06, DD-PBE0, HISS, with the search for lower states, in our DFT code, 4 runs (155 to 156 atoms): 37 to 96 s each on one H100.", "HSE06 relaxation and single point, in our DFT code, 4 runs (155 to 156 atoms): 21 to 43 s each on one H100.", "the molecule O₂ in each method, in our DFT code (2 atoms): 43 s on one H200.", "r²SCAN force constants by finite differences, in our DFT code (156 atoms): 239 s on 8 vCPUs (Intel Xeon).", "single points in r²SCAN, HSE06, DD-PBE0, HISS, with the search for lower states, in our DFT code (156 atoms): 105 s on one H100.", "single points in HSE06, with the search for lower states, in our DFT code (156 atoms): 33 s on one H100."]}